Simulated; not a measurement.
{"formula": "GdCu(SeO3)2Cl", "space_group": "P-1", "property": "magnetic ground state among collinear orders", "method": {"name": "r²SCAN", "program": "dft", "known_error": "On compounds whose moments are Gd's in our tests, it told rightly whether a magnet has a net moment or is an antiferromagnet in 74 of 88, and gave a net moment to 14 of the 68 antiferromagnets. Its competing phases and elements may have used any of our builds. Put on one zero, their energies agreed within 0.13 meV per atom in nine of ten, but about one magnetic run in fifty ended in another state."}, "notes": ["The moments are spins alone, and a site's is that within a sphere whose radius is about 0.4 of its atom's shortest bond.", "A label such as Gd1 counts that element's sites, in the structure's order.", "r²SCAN binds monovalent Cu in oxides too weakly against divalent Cu and the metal, by about 0.1 eV for each Cu atom in our test against measurement. So it makes Cu₂O unstable against CuO and Cu, though the real one is stable. r²SCAN binds monovalent Cu in halides too weakly against divalent Cu and the metal, by 0.3 to 0.5 eV for each Cu atom in our tests against measurement. So it makes the real CuCl, CuBr and CuI unstable, and halides with less Cu too stable."], "caution": "Some of these results are doubtful; see the notes after them.", "values": {"magnetic_order": "ferrimagnetic", "kind_of_order_is_decided_in_this_method": false, "net_moment_μB_per_formula_unit": 0.0, "site_moments_μB": {"Gd1": 6.89, "Gd2": -6.88, "Cu1": -0.65, "Cu2": 0.66, "Cl1": -0.08, "Cl2": 0.07, "O3": -0.05, "O5": 0.06, "O6": -0.06, "O7": 0.07, "O9": -0.07, "O10": 0.06}, "list_of_orders": [{"order": "the ground state's order (spins opposed in all of the Cu1–Cu2 pairs at 3.52 Å, none of the Cu2–Cu2 pairs at 3.82 Å, none of the Cu1–Cu1 pairs at 3.87 Å and all of the Gd1–Gd2 pairs at 4.13 Å)", "energy_meV_per_magnetic_atom": -1.7}, {"order": "spins opposed in none of the Cu1–Cu2 pairs at 3.52 Å, all of the Cu2–Cu2 pairs at 3.82 Å, all of the Cu1–Cu1 pairs at 3.87 Å and none of the Gd1–Gd2 pairs at 4.13 Å", "energy_meV_per_magnetic_atom": -1.6}, {"order": "spins opposed in none of the Cu1–Cu2 pairs at 3.52 Å, all of the Cu2–Cu2 pairs at 3.82 Å, none of the Cu1–Cu1 pairs at 3.87 Å and none of the Gd1–Gd2 pairs at 4.13 Å", "energy_meV_per_magnetic_atom": -1.6}, {"order": "Cu opposed to Gd", "energy_meV_per_magnetic_atom": -0.2}, {"order": "parallel spins", "energy_meV_per_magnetic_atom": 0}]}, "structure": {"cell": {"a": 7.024, "b": 9.22, "c": 12.02, "alpha": 70.35, "beta": 72.91, "gamma": 70.5}, "sites": [["Gd", "2i", 0.2337, 0.1125, 0.4295], ["Gd", "2i", 0.2482, 0.4152, 0.086], ["Cu", "2i", 0.0764, 0.6477, 0.3473], ["Cu", "2i", 0.4205, 0.8768, 0.1608], ["Se", "2i", 0.0337, 0.9072, 0.7481], ["Se", "2i", 0.0834, 0.2367, 0.9025], ["Se", "2i", 0.442, 0.2349, 0.5926], ["Se", "2i", 0.469, 0.5684, 0.7474], ["Cl", "2i", 0.1061, 0.6222, 0.539], ["Cl", "2i", 0.4362, 0.8538, 0.9696], ["O", "2i", 0.0169, 0.3533, 0.0003], ["O", "2i", 0.0093, -0.0002, 0.6021], ["O", "2i", 0.0687, 0.6205, 0.1939], ["O", "2i", 0.1094, 0.2197, 0.2353], ["O", "2i", 0.1285, 0.9621, 0.1734], ["O", "2i", 0.1998, 0.2073, 0.619], ["O", "2i", 0.3143, 0.2719, 0.8256], ["O", "2i", 0.3634, 0.32, 0.2771], ["O", "2i", 0.3718, 0.5871, 0.3068], ["O", "2i", 0.4368, 0.9271, 0.306], ["O", "2i", 0.4576, 0.8562, 0.5227], ["O", "2i", 0.4566, 0.5073, 0.9003]], "relaxed_in": "r²SCAN", "starting_structure": "a measured one from the Crystallography Open Database"}, "ground_state": {"method": "r²SCAN", "program": "dft", "energy_above_hull_meV_per_atom": 2}, "notes_on_the_results": {"notes": ["By their coarse meshes of k-points, the list's energies can be several meV off.", "The magnetic order is undecided, since the lowest states are too close to rank with confidence. One of them has a net moment of 3.5 μB per formula unit, and the values are for another. Its opposed Gd and Cu moments are equal, as in an antiferromagnet, and it counts as ferrimagnetic only because no symmetry relates their sites. Cu spins are opposed in all of the Cu1–Cu2 pairs at 3.52 Å and in none of the Cu2–Cu2 pairs at 3.82 Å. Gd spins are parallel out to 4.11 Å, and opposed in all of the Gd1–Gd2 pairs at 4.13 Å and in none of the Gd2–Gd2 pairs at 4.16 Å.", "This is the lowest state found from 45 collinear starts. The list's distances and energies, per Gd or Cu atom, are from rougher runs with fewer k-points, on the structure relaxed from parallel spins. With the full k-points, and relaxed only where that promised a gain, this state lies 1.7 meV per Gd or Cu atom below parallel spins. Relaxing this order promised next to no gain, so its structure is the one to which the parallel start relaxed. In the rougher runs, an opposed order at −1.5 meV per Gd or Cu atom has a gap in r²SCAN that is 0.15 eV wider than parallel spins'. The list leaves out further states, from −1.6 up.", "Without a U, the gap in r²SCAN of a compound with moments on an open d shell can be several times too narrow."]}}